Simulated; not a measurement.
{"material": "amorphous Y₀.₆Si₀.₄O₁.₇ on 4H-SiC", "family": "amorphous insulators on GaN and silicon carbide", "design": {"channel": "4H-SiC", "host": "Y", "guest": "Si", "share": 0.4, "nitrogen": 0}, "what": "band alignment of amorphous Y₀.₆Si₀.₄O₁.₇ on 4H-SiC(0001)", "method": "The line-up is the mean of 10 stacks in r²SCAN, and the insulator's edges are the median of 6 vibrating cells in dielectric-dependent PBE0. All were quenched with the learned potential PET-MAD. The channel's edges are HSE06's, with spin–orbit coupling. The code is our DFT code, but for the channel's lattice and spin–orbit shift and the permittivity, which are VASP's. The interfaces are abrupt, with no interlayer. A stack has a gap if r²SCAN gives it over 0.3 eV at its one k-point. The others are averaged in, and the barriers are unsound if they are the majority. The optical permittivity is from r²SCAN in VASP.", "check_against_measurements": {"summary": "Barriers for holes were compared with 18 photoemission values from three groups, mostly of simple oxides on GaN. A change of insulator within one group's values was 0.63 eV off, against 1.03 eV for predicting no change, but among the metal oxides alone it was hardly better than predicting no change. Barriers for electrons failed the same check (1.6 eV off, no better than no change), and oxynitrides, the interface's own dipole and the other properties are unchecked.", "properties": {"barrier for holes": {"bar": "missed, with an error in a change of 0.63 eV, where 0.5 was allowed and predicting no change gives 1.03", "least_change_taken_as_resolved": "0.65 eV"}}, "failed": {"barrier for electrons": "an error in a change of 1.63 eV, against a bar of 0.50 and 1.60 for predicting no change"}}, "known_limit": "Against 12 measured cases on GaN and SiC, ten of this method's conduction edges were within about 0.8 eV, as often high as low. MgO's was about 3 eV too low, and that of an oxide of Al and Ti 1.5 eV too high. So a change in the barrier for electrons between insulators was no better than predicting none.", "caveats": ["By our own rule, a cell is partly crystallised if its cations' strongest Bragg peak is over half a perfect crystal's. Glassy ones have 0.15 to 0.4 of it, and some lie between.", "The hybrid's gaps of these glasses can miss those of real films by about 2 eV either way. Silica's is 9.9 eV against a measured 8.9 (Afanas'ev and Stesmans, 2000), and MgO's barriers on GaN are 2.3 eV for holes and 0.1 for electrons, against a measured 1.2 and 2.8 (Supardan and colleagues, 2019)."], "percent_of_stacks_with_a_gap": 100.0, "channel_gap_ev": 3.137, "values": {"electron_barrier_ev": 1.328, "hole_barrier_ev": 2.441, "insulator_gap_ev": 6.907, "density_g_cm3": 4.061, "optical_permittivity": 3.127}, "standard_errors_of_sampling": {"electron_barrier_ev": 0.16, "hole_barrier_ev": 0.157, "insulator_gap_ev": 0.082, "density_g_cm3": 0.034, "optical_permittivity": 0.029}, "partly_crystallised_but_counted_with_the_rest": {"stacks": "0 of 10", "cells_of_the_glass": "0 of 6"}, "definitions": "The barrier for holes is the channel's valence edge less the insulator's, and that for electrons is the insulator's conduction edge less the channel's. By our own rule, the glass's valence edge passes over one filled level for every 20 anions, which in oxides usually puts it 0.2 to 0.7 eV under the highest, and with nitrogen can put it further. Its conduction edge passes over up to as many empty levels that are spread over fewer than ten atoms.", "run_times": ["r²SCAN and HSE06 on the channel's crystal in our DFT code (8 atoms): 8 s on 16 vCPUs (Intel Xeon).", "melt, quench and vibrations of the glass with PET-MAD, 6 runs (108 atoms): 786 to 2,354 s each on 4 vCPUs (AMD EPYC, Intel Xeon).", "r²SCAN relaxation of the glass in our DFT code, 6 runs (108 atoms): 112 to 362 s each on 16 vCPUs (AMD EPYC, Intel Xeon).", "levels of the glass in our DFT code, once with HSE06 and twice with dielectric-dependent PBE0, 6 runs (108 atoms): 221 to 355 s each on 16 vCPUs (AMD EPYC, Intel Xeon).", "melt and quench of the insulator on the channel with PET-MAD, 10 runs (280 atoms): 1,145 to 2,139 s each on 16 vCPUs (AMD EPYC, Intel Xeon).", "r²SCAN relaxation of the stack in our DFT code, 10 runs (376 atoms): 181 to 586 s each on 16 vCPUs (AMD EPYC, Intel Xeon)."]}